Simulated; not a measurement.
{"formula": "Ag2AlBS4", "space_group": "I-4", "property": "point defect", "of": {"defect": "Ni on Al's site"}, "method": {"name": "r²SCAN supercell at one k-point, searched from several starting structures in PBEsol, corrected for its size, and set against HSE06's band edges", "program": "VASP 6.6.1, with our DFT code for the band edges and the permittivity, and pydefect 0.10.1 for the correction", "known_error": "Twenty-nine levels of Ti to Cu, nearly all in tetrahedral semiconductors, were 0.2 eV from measured ones on average, but both in gaps of over 3.5 eV were 0.8 too high; formation energies were 0.5 eV off for Schottky and Frenkel pairs, nearly all in halides, and a like calculation of neutral oxygen vacancies was 0.8 eV off."}, "notes": ["Charges from +3 to −3 were calculated, in a supercell of 48 atoms whose images lie 10.0 Å apart. There, at one mean-value k-point, away from Γ, VASP relaxed 33 defect structures with PBEsol, and then, with r²SCAN, the best at each charge that the defect held. A relaxation stops, often at its first step in the second functional, once it is predicted to gain under 4 meV more in the first or 8 meV in the second, and that gain is counted. One that runs out of steps may have up to 50 meV left. The size correction (after Kumagai and Oba) uses a static permittivity of 8.0 to 8.7 by axis.", "Where Ni has a partly filled d or f shell, its levels are less sure, since r²SCAN misplaces such a shell.", "The remaining notes are on the crystal's structure and ground state.", "r²SCAN puts Cu's and Ag's filled d levels too high, so such a compound's gap is typically 0.6 to 1.1 eV too narrow, and can close."], "values": {"host_band_gap_eV": 3.23, "stable_charges": [1, 0, -1, -2], "transition_levels": [{"charges": "+1/0", "above_valence_band_eV": 0.41, "below_conduction_band_eV": 2.82}, {"charges": "0/-1", "above_valence_band_eV": 1.16, "below_conduction_band_eV": 2.07}, {"charges": "-1/-2", "above_valence_band_eV": 2.62, "below_conduction_band_eV": 0.6}], "formation_energy_with_fermi_level_at_valence_band_top_eV": {"+3": 0.39, "+2": 0.98, "+1": -0.01, "0": 0.41, "-1": 1.56, "-2": 4.19, "-3": 7.95}, "formation_energy_with_fermi_level_in_mid_gap_eV": -0.05, "growth_for_these_energies": {"favours_the_defect": "most", "chemical_potentials_from_elements_at_0_K_eV": {"Ni": -0.82, "Al": -3.1}, "in_equilibrium_with": ["the phases into which the crystal would decompose, in its place", "solid AgAlS₂ from the Materials Project", "solid AgBS₂ (structure by analogy)", "solid Ni₃S₄ from the Materials Project", "solid NiS₂ from the Materials Project", "solid Ag₃BS₃ (structure by analogy)"]}, "unpaired_electrons": {"+1": 4, "0": 3, "-1": 2, "-2": 1}, "capture_of_a_carrier": {"charge_before": 0, "captures": "electron", "zero_phonon_line_eV": 2.07, "relaxation_energy_eV": 0.21, "mean_phonon_energy_meV": 45, "huang_rhys_factor": 4.6, "classical_barrier_to_nonradiative_capture_eV": 4.22, "emission_peak_if_radiative_eV": 1.87, "emission_width_at_300_K_eV": 0.27}}, "structure": {"cell": {"a": 5.59, "c": 9.546}, "sites": [["Ag", "2a", 0, 0, 0], ["Ag", "2c", 0, 0.5, 0.25], ["Al", "2b", 0, 0, 0.5], ["B", "2d", 0, 0.5, 0.75], ["S", "8g", 0.1821, 0.2784, 0.6353]], "relaxed_in": "r²SCAN", "starting_structure": "a calculated one from the Alexandria database"}, "ground_state": {"method": "r²SCAN", "program": "our DFT code", "energy_above_hull_meV_per_atom": 28, "magnetic_order": "none"}, "notes_on_the_results": {"notes": ["Aligned by the mean electrostatic potential, HSE06's valence-band top lies 0.53 eV below r²SCAN's, and its conduction-band bottom 0.16 eV above r²SCAN's, whose gap is 2.54 eV with the supercell's settings. Unless it is said below, a deep level stays put while those edges move, so its depth changes by that edge's shift.", "At a charge of −1, with two unpaired electrons and 74% of the atoms' spin on one Ni, it has 4 S at 2.26 to 2.30 Å, where Al had 4 S at 2.26 Å. At a charge of −2, with one unpaired electron and 86% of the atoms' spin on one Ni, it has 4 S at 2.23 to 2.29 Å, where Al had 4 S at 2.26 Å. At a charge of 0, with three unpaired electrons and 54% of the atoms' spin on one Ni, it has 4 S at 2.24 Å, where Al had 4 S at 2.26 Å. At a charge of +1, with four unpaired electrons and 41% of the atoms' spin on one Ni, it has 4 S at 2.24 Å, where Al had 4 S at 2.26 Å.", "At a charge of −3 it or the atoms near it can rearrange, but the best such structure that was found misses being stable by 0.53 eV where it comes nearest: it has 4 S at 2.18 to 2.38 Å, where Al had 4 S at 2.26 Å, and lies 0.3 Å off the site, and one Ag atom has moved 0.9 Å towards the defect's site.", "These energies put the crystal 28 meV per atom above its competing phases of other formulas, which is within the functional's error, so it is taken as level with them, which narrows the chemical potentials' range or fixes them.", "At a charge of 0 the defect can capture an electron from the conduction-band bottom, which frees 2.07 eV. The atoms then move, by 2.4 amu^½ Å in mass-weighted distance, and give 0.21 eV to phonons, so the emission peaks at 1.87 eV. Of that relaxation, 0.09 eV is the correction for the cell's size, mostly for the ions' polarisation beyond it. The motion and its forces are only those within the cell. By the forces that set off that motion, the phonons' mean energy is 45 meV, and so the Huang–Rhys factor is 4.6. That makes the band 0.23 eV wide at half its height in the cold, and 0.27 eV at 300 K. The two states' parabolas cross 4.2 eV up, which is the classical barrier to capture without light. Any error in HSE06's gap passes into these energies. Stiff modes rule the phonons' mean energy, so the Huang–Rhys factor is a lower bound. This isn't the light of a transition within Ni's own d or f shells, which wasn't calculated. In our tests in GaN, this method's emission peaks were 0.15 to 0.9 eV too low.", "With the Fermi level less than 1.67 eV below the conduction-band bottom its energy is below zero, so it would form until it had pushed the Fermi level back.", "At a charge of +3 and +2, where it isn't stable, the last carriers may be the band's own, which only so small a cell holds near the defect. The size correction reaches 2.1 eV, so the energy at a charge of −3 is less sure. The level (+1/0) lies inside r²SCAN's own valence band, and would leave the gap if it moved with that edge to HSE06's. Only the nearest neighbours are listed, so longer bonds may be left out. HSE06 often makes so wide a gap too narrow, by a few tenths of an eV or, in the widest, by over 2 eV, so levels may lie further from one edge or both than is given, and one just inside the true gap may be missed. The edges' error also passes into the formation energies of charged states, and of those with a shallow or localised carrier."]}, "run_times": {"this_property": ["Our DFT code, r²SCAN single point (8 atoms, 4×4×4 k-mesh): 12 s on 4 vCPUs (AMD EPYC 7R43).", "Our DFT code, HSE06 single point with band energies (8 atoms, 4×4×4 k-mesh, bands at 1 k-point): 19 s on 16 vCPUs (Intel Xeon).", "Our DFT code, r²SCAN single point with band energies (8 atoms, 128 k-points, bands at 4 k-points): 8 s on 4 vCPUs (Intel Xeon Platinum 8488C).", "Our DFT code, r²SCAN DFPT Γ-point phonons, permittivity and Born charges with their ground state (8 atoms, 5×5×5 k-mesh, further k-points of its own for the field's response): 19 s on 16 vCPUs (AMD EPYC).", "pydefect, finite-size charge corrections, 39 runs: 1 to 3 s each on 4 vCPUs, summing to 78 s.", "Its runs, timed or not, include those on the perfect crystal, and any on an element, but not those behind its hull of competing phases."]}}